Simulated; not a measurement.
{"formula": "BaAu2SnSe4", "space_group": "I222", "property": "refractive index and optical absorption", "method": {"name": "r²SCAN+rVV10 by independent particles, moved to HSE06's gap, without excitons, local fields, phonons or spin–orbit coupling", "program": "dft", "known_error": "In our tests on 54 crystals with direct gaps over 1.2 eV, it missed the refractive index measured below the gap by 3% on average, while Abbe numbers were about a quarter too high, and absorption near the edge was often only half the measured."}, "notes": ["If p, d or f levels of Au form a band edge, spin–orbit coupling mixes them, which can brighten a weak or forbidden transition, though not one that parity forbids, and can shrink the spread between polarisations.", "The onsets share the error of HSE06's gap. In our tests on 150 semiconductors to which it gave 1 to 4 eV, HSE06 missed the measured gap by 0.3 eV on average, and was up to about 1 eV too narrow in ionic ones.", "Coordinates of k are in the reciprocal axes of the conventional cell."], "caution": "Some of these results are doubtful; see the notes after them.", "values": {"refractive_index_at_long_wavelengths": 2.76, "electronic_permittivity": 7.63, "refractive_index_at_589_nm": 3.25, "refractive_index_at_589_nm_by_polarisation": {"along a": 3.37, "along b": 3.41, "along c": 2.95}, "birefringence_at_long_wavelengths": 0.28, "birefringence_at_589_nm": 0.459, "abbe_number": null, "onset_of_direct_absorption_at_1_per_μm_eV": 2.09, "onset_above_band_gap_eV": 0.85, "onset_of_direct_absorption_at_10_per_μm_eV": 2.47, "direct_absorption_at_589_nm_per_μm": 1.1, "efficiency_of_an_ideal_solar_cell_0.5_μm_thick_by_direct_absorption_percent": 14.3}, "structure": {"cell": {"a": 6.83, "b": 8.052, "c": 8.375}, "sites": [["Ba", "2a", 0, 0, 0], ["Au", "4j", 0, 0.5, 0.1757], ["Sn", "2c", 0, 0, 0.5], ["Se", "8k", 0.2136, 0.1829, 0.3209]], "relaxed_in": "r²SCAN+rVV10", "starting_structure": "a calculated one, made by putting other elements into a structure from the Materials Project or the Crystallography Open Database and relaxing it with the learned potential PET-OMat"}, "ground_state": {"method": "r²SCAN+rVV10", "program": "dft", "energy_above_hull_meV_per_atom": 22, "magnetic_order": "none"}, "notes_on_the_results": {"notes": ["Every transition is moved up by 0.42 eV, which makes the least direct gap 1.24 eV, as in HSE06. That is also its band gap, to within 0.02 eV.", "The transition across r²SCAN+rVV10's least direct gap, at the zone-boundary point k = (0, 0, 1), is weak: its Kane energy 2|p|²/m is 0.04 eV, as a mean over polarisations (0.00 along a, 0.00 along b and 0.12 along c). The first transition at that point whose mean Kane energy is 1 eV or more lies 1.31 eV higher.", "Direct absorption that is under 1 per μm, but can still matter in a thick piece, begins at the least direct gap of 1.24 eV.", "Some polarisation reaches 1 per μm at 2.04 eV, and at 2.16 eV all of them do, a spread of 0.11 eV. By axis, it is first reached at 2.04 eV along a, 2.08 eV along b and 2.16 eV along c.", "Up to 8 eV, the mean ε₂, smoothed by 0.1 eV, has peaks of 3.7 at 2.6 eV, 9.3 at 3.6 eV and 9.2 at 5.2 eV.", "Light of 589 nm lies above the direct gap, so the index there is the real part of a complex one, which we haven't tested and which can change fast with the wavelength. The mean index rises by 0.4039 from 656 to 486 nm, for an Abbe number of 5.6, which doesn't count, since the crystal absorbs at or near those wavelengths.", "Sunlight (AM1.5G) offers 38.3 mA/cm² above the band gap of 1.23 eV, of which a film 500 nm thick on a mirror, with no reflection at its front, absorbs 16.9. With only the radiative loss of a perfect absorber with that gap, a film's efficiency would be 14.3%.", "The remaining notes are on the crystal's structure and ground state.", "The crystal lies 22 meV per atom above another structure of this formula, one built by analogy with a form of BaAu₂SnS₄, in space group C222_1.", "At its size, the gap in r²SCAN+rVV10 is typically 20 to 40% too narrow, by our tests, and can be under half the real one."]}, "run_times": {"this_property": ["HSE06 single point with band energies (8 atoms, 4×4×4 k-mesh, bands at 1 k-point): 46 s on 16 vCPUs (Intel Xeon).", "r²SCAN+rVV10 single point with independent-particle optics (8 atoms, 144 k-points, 72-point k-mesh for the optics, 110 bands, k·p interpolation between the k-points): 63 s on 4 vCPUs (AMD EPYC).", "r²SCAN+rVV10 single point with independent-particle optics (8 atoms, 144 k-points, 1 k-point for the optics, 19 empty bands): 40 s on 4 vCPUs (AMD EPYC).", "Together these used 19 vCPU-minutes."]}}